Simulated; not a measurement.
{"material": "amorphous SiO₂/largely crystalline HfO₂ with an oxide layer of 50% Al and 50% Po", "family": "dipole layers between amorphous silica and largely crystalline hafnia", "design": {"dopant": "Al", "codopant": "Po", "share": 50}, "added_cations_1e14_per_cm2": {"Al": 3.63, "Po": 3.63}, "method": "Learned potentials made this structure. NEP89 quenched the two films, and PET-MAD relaxed them, and then, with every mass set to 25 u, melted the middle of the stack at 5000 K, held it at 3200 K for 4.5 ps, cooled it to 1400 K in 9 ps and then to 100 K, and relaxed it. r²SCAN at 500 eV (PAW, Γ point, dipole correction) then relaxed it for up to 12 steps, towards 0.12 eV/Å. Atoms tagged 0 stayed where the potentials put them, and those tagged 2 moved as one body. The undoped stacks' and crystalline oxides' values were calculated beforehand in the DFT code, with the same PAW files. A threshold shift is the vacuum step of a blank, which is the same stack with a layer of HfO₂, less this stack's.", "check_against_measurements": "This method missed its check: for six elements, differences between mean shifts were 0.32 V off, where 0.25 was allowed and predicting no change gives 0.44. That supports a large change's direction, and not its size. The other quantities are unchecked. Measured with Al alone, in other stacks: +40 mV for each 10¹⁴/cm² (Suarez-Segovia et al., IEEE Electron Device Letters), and +0.12 V for 0.56 nm of its oxide (Zheng et al., IEEE Transactions on Electron Devices, 2022). No measured shift was compared for Po.", "limits": "There is no silicon channel, gate metal or fixed charge, and the layer was put at the interface by hand. The potentials have no explicit long-range electrostatics. PET-MAD's energies favour large dipoles more than r²SCAN's do, so it probably exaggerates differences between layers. The slab's free faces can set its gap. The melt's height is fixed by an assumed volume for each oxide, which the added thickness mostly repeats.", "note": "This is one small glass. Its step scatters from glass to glass by 0.6 to 1.2 V, depending on the layer, so only the mean of many is a prediction. A state's shares are as the DFT code divides it among the atoms, and another division would give other shares.", "zero_of_the_shifts": "The blank only adds HfO₂ to HfO₂, which should shift nothing, yet its vacuum step lies 0.26 ± 0.05 V from that of the stack with no layer, for an unknown cause. So the zero of these shifts is unsure by about that much, and those from the blank were mostly more negative than the measured ones.", "threshold_shift_of_all_cells_V": {"mean": -0.625, "standard_error": 0.078, "cells": 123, "mean_from_the_stack_with_no_layer": -0.358}, "r2SCAN": {"vacuum_step_hafnia_less_silica_eV": -2.013, "slab_gap_eV": 3.368, "highest_filled_state_shares": {"Si": 0.02, "O": 0.91, "Hf": 0.01, "Po": 0.05, "Al": 0.0}, "lowest_empty_state_shares": {"Si": 0.0, "O": 0.48, "Hf": 0.09, "Po": 0.42, "Al": 0.01}, "threshold_shift_V": 0.096, "largest_force_left_eV_per_angstrom": 0.211, "dopants": {"Al": {"effective_coordination_number": 4.41, "oxygen_bond_angstrom": 1.807, "share_of_its_oxygens_on_Si": 0.17, "share_of_its_oxygens_on_Hf": 0.78}, "Po": {"effective_coordination_number": 3.74, "oxygen_bond_angstrom": 2.104, "share_of_its_oxygens_on_Si": 0.2, "share_of_its_oxygens_on_Hf": 0.73}}, "Si_O_Si_bridges": 43, "oxygens_on_one_Si": 10, "O_O_bonds": 0}, "structure_from_the_learned_potentials": {"cell_angstrom": [10.5, 10.5, 29.0], "elements": "Si Si O O Si O Si O O O O O Si O O O Si O O O O Si O O Si O O O O O Si O O O O O O Si O O Si O O O Si O O O O O O Si O Si O O O Si O Si Si O Si Si Si Si Si O Si O Si O O O O Hf O Hf O O Hf O O Hf Hf Hf O Hf Hf O Hf O O O O O O O O Hf Hf O O O Hf Hf O Hf O O O O O Hf O O Hf Hf O O O Hf O O O O O Hf O O O Hf Hf O O O O Hf Hf Hf O O O O O Po Al O O O O O Po O Al O Al Al O O O O Po O Po O", "tags": "1110110010101001010011110011100110001110111001110010000001111010000001102221222211111211211112222121222122122211211222111121112111222122112121211111111111111111111111", "positions_angstrom": [[0.561, 7.816, 10.75], [2.916, 4.936, 13.319], [9.639, 7.835, 9.959], [8.092, 8.083, 7.847], [0.262, 2.956, 9.175], [8.755, 9.098, 13.504], [3.524, 4.917, 7.873], [3.116, 3.634, 6.928], [3.462, 0.322, 10.908], [4.098, 6.416, 5.381], [6.505, 8.42, 12.265], [0.769, 2.7, 5.952], [2.812, 9.444, 11.512], [2.774, 8.664, 6.351], [2.64, 6.227, 7.514], [7.436, 1.74, 9.999], [5.498, 5.743, 6.013], [0.619, 4.445, 9.68], [1.29, 6.825, 5.425], [4.812, 10.078, 5.945], [5.648, 9.725, 10.02], [1.913, 5.147, 10.35], [2.549, 3.778, 14.386], [6.89, 5.025, 13.299], [6.309, 0.128, 6.139], [5.06, 5.32, 7.52], [6.526, 9.491, 14.658], [3.987, 8.275, 11.338], [3.227, 4.71, 9.465], [6.863, 2.955, 7.582], [2.055, 2.389, 6.908], [5.035, 1.712, 9.207], [2.058, 4.852, 11.94], [10.346, 6.828, 7.766], [1.585, 2.335, 8.466], [8.13, 5.674, 8.86], [7.012, 0.172, 19.515], [7.255, 1.804, 11.642], [5.993, 2.666, 12.224], [6.619, 6.899, 5.957], [10.126, 1.977, 12.119], [10.453, 2.148, 10.518], [1.578, 6.7, 10.219], [3.594, 10.123, 8.38], [2.75, 7.057, 6.12], [8.437, 5.796, 11.212], [6.159, 4.638, 10.685], [6.222, 7.126, 10.114], [6.418, 1.572, 5.38], [9.166, 7.465, 5.525], [8.581, 2.478, 12.228], [3.431, 10.082, 6.774], [10.021, 4.987, 6.015], [7.791, 7.989, 6.24], [2.642, 0.963, 6.41], [6.151, 4.342, 5.406], [6.517, 0.387, 7.724], [5.568, 8.38, 10.924], [1.476, 9.15, 10.604], [4.434, 0.258, 9.61], [5.879, 4.287, 12.273], [9.66, 3.036, 7.935], [7.166, 5.791, 10.187], [9.029, 7.041, 8.686], [10.364, 6.546, 6.155], [6.956, 3.012, 5.949], [6.589, 1.735, 8.61], [8.534, 3.008, 5.553], [9.867, 3.431, 6.36], [0.406, 2.706, 13.3], [7.24, 9.559, 13.236], [7.341, 9.453, 5.687], [5.935, 7.27, 23.614], [8.328, 9.019, 21.607], [3.128, 0.269, 23.561], [6.176, 3.481, 17.386], [5.606, 2.019, 21.803], [9.744, 0.266, 22.092], [5.935, 0.27, 23.614], [3.078, 9.02, 21.604], [9.21, 5.447, 15.912], [9.589, 0.851, 15.732], [1.071, 5.755, 19.156], [3.286, 2.026, 19.487], [0.218, 3.994, 18.335], [7.079, 9.019, 23.191], [2.002, 0.501, 19.042], [8.269, 1.806, 19.496], [4.493, 7.269, 22.087], [4.952, 3.27, 15.823], [2.867, 9.265, 19.497], [7.952, 3.805, 16.254], [9.483, 0.166, 19.992], [5.606, 5.519, 21.802], [3.077, 2.02, 21.605], [0.686, 0.266, 23.617], [3.077, 5.522, 21.605], [4.421, 4.702, 12.793], [8.376, 3.77, 23.566], [7.875, 5.461, 19.516], [1.831, 5.516, 23.192], [5.935, 3.77, 23.616], [0.356, 9.018, 21.804], [6.8, 8.909, 17.54], [7.08, 5.518, 23.192], [1.831, 2.017, 23.192], [9.556, 7.349, 19.938], [7.08, 2.018, 23.192], [0.685, 3.767, 23.62], [3.126, 3.769, 23.56], [9.71, 2.176, 18.09], [4.053, 7.164, 19.892], [8.327, 2.02, 21.608], [5.362, 7.272, 18.148], [1.57, 8.269, 18.334], [3.127, 7.27, 23.563], [9.743, 7.267, 22.092], [4.494, 3.77, 22.088], [0.622, 6.416, 16.591], [9.584, 3.826, 20.002], [7.142, 3.536, 19.345], [2.987, 5.394, 19.458], [0.355, 5.517, 21.805], [4.27, 9.079, 18.125], [9.572, 8.745, 17.795], [6.286, 5.426, 18.038], [0.355, 2.018, 21.807], [5.582, 0.178, 18.012], [4.657, 0.419, 16.212], [2.071, 3.46, 18.686], [0.687, 7.267, 23.617], [1.832, 9.016, 23.191], [9.743, 3.767, 22.093], [7.934, 6.944, 15.576], [8.376, 7.27, 23.567], [8.376, 0.268, 23.565], [2.022, 1.628, 15.672], [8.249, 8.983, 19.405], [4.495, 0.271, 22.089], [0.285, 9.384, 13.432], [5.606, 9.02, 21.801], [9.262, 5.619, 18.024], [8.327, 5.521, 21.607], [4.846, 2.106, 18.247], [10.305, 0.404, 12.364], [3.962, 1.756, 14.913], [6.691, 8.228, 15.83], [4.371, 0.263, 19.981], [4.184, 3.868, 20.041], [6.954, 7.321, 19.585], [2.706, 6.327, 14.177], [7.282, 1.638, 17.4], [2.554, 7.174, 16.07], [0.166, 7.68, 12.331], [0.117, 7.154, 18.403], [0.8, 9.107, 15.414], [8.821, 2.236, 16.524], [1.063, 2.935, 14.87], [7.042, 0.38, 12.348], [2.304, 9.581, 13.024], [3.504, 6.021, 17.582], [9.688, 5.363, 13.998], [8.319, 6.531, 13.084], [5.179, 7.386, 16.155], [0.351, 10.282, 17.003], [0.021, 3.646, 16.166]]}, "structure_after_r2SCAN": {"cell_angstrom": [10.5, 10.5, 29.0], "elements": "Si Si O O Si O Si O O O O O Si O O O Si O O O O Si O O Si O O O O O Si O O O O O O Si O O Si O O O Si O O O O O O Si O Si O O O Si O Si Si O Si Si Si Si Si O Si O Si O O O O Hf O Hf O O Hf O O Hf Hf Hf O Hf Hf O Hf O O O O O O O O Hf Hf O O O Hf Hf O Hf O O O O O Hf O O Hf Hf O O O Hf O O O O O Hf O O O Hf Hf O O O O Hf Hf Hf O O O O O Po Al O O O O O Po O Al O Al Al O O O O Po O Po O", "tags": "1110110010101001010011110011100110001110111001110010000001111010000001102221222211111211211112222121222122122211211222111121112111222122112121211111111111111111111111", "positions_angstrom": [[0.571, 7.792, 10.826], [2.903, 4.705, 13.153], [9.678, 7.792, 9.98], [8.092, 8.083, 7.847], [0.256, 2.962, 9.141], [8.718, 8.975, 13.412], [3.524, 4.917, 7.873], [3.116, 3.634, 6.928], [3.454, 0.335, 10.917], [4.098, 6.416, 5.381], [6.547, 8.301, 12.117], [0.769, 2.7, 5.952], [2.784, 9.469, 11.53], [2.774, 8.664, 6.351], [2.64, 6.227, 7.514], [7.392, 1.644, 10.039], [5.498, 5.743, 6.013], [0.592, 4.474, 9.577], [1.29, 6.825, 5.425], [4.812, 10.078, 5.945], [5.613, 9.704, 10.01], [1.899, 5.068, 10.312], [2.685, 3.541, 14.232], [6.942, 4.953, 13.239], [6.309, 0.128, 6.139], [5.06, 5.32, 7.52], [6.512, 9.033, 14.589], [3.97, 8.306, 11.406], [3.237, 4.7, 9.451], [6.863, 2.955, 7.582], [2.055, 2.389, 6.908], [5.028, 1.714, 9.202], [2.047, 4.472, 11.803], [10.346, 6.828, 7.766], [1.585, 2.335, 8.466], [8.13, 5.674, 8.86], [6.865, -0.507, 19.215], [7.19, 1.702, 11.682], [5.956, 2.618, 12.225], [6.619, 6.899, 5.957], [10.095, 1.841, 12.03], [10.406, 2.158, 10.471], [1.598, 6.631, 10.413], [3.594, 10.123, 8.38], [2.75, 7.057, 6.12], [8.359, 5.858, 11.156], [6.186, 4.564, 10.638], [6.078, 7.056, 10.013], [6.418, 1.572, 5.38], [9.166, 7.465, 5.525], [8.552, 2.315, 12.266], [3.431, 10.082, 6.774], [10.021, 4.987, 6.015], [7.791, 7.989, 6.24], [2.642, 0.963, 6.41], [6.151, 4.342, 5.406], [6.517, 0.387, 7.724], [5.512, 8.326, 10.857], [1.494, 9.111, 10.606], [4.419, 0.265, 9.606], [5.889, 4.248, 12.228], [9.66, 3.036, 7.935], [7.105, 5.78, 10.131], [9.029, 7.041, 8.686], [10.364, 6.546, 6.155], [6.956, 3.012, 5.949], [6.589, 1.735, 8.61], [8.534, 3.008, 5.553], [9.867, 3.431, 6.36], [0.447, 2.469, 13.21], [7.19, 9.372, 13.176], [7.341, 9.453, 5.687], [5.773, 6.529, 23.284], [8.165, 8.278, 21.277], [2.965, -0.472, 23.232], [6.142, 2.725, 16.968], [5.444, 1.279, 21.473], [9.582, -0.475, 21.762], [5.772, -0.47, 23.284], [2.916, 8.28, 21.275], [9.12, 4.748, 15.558], [9.738, 0.133, 15.352], [0.936, 5.078, 18.764], [3.224, 1.335, 19.134], [0.088, 3.286, 18.035], [6.917, 8.278, 22.862], [1.957, -0.241, 18.572], [8.154, 1.082, 19.153], [4.331, 6.529, 21.757], [5.009, 2.46, 15.399], [2.831, 8.48, 19.19], [7.989, 2.972, 15.848], [9.379, -0.57, 19.609], [5.444, 4.778, 21.472], [2.915, 1.28, 21.275], [0.523, -0.474, 23.288], [2.915, 4.782, 21.275], [4.443, 4.776, 12.681], [8.213, 3.03, 23.236], [7.741, 4.727, 19.172], [1.668, 4.776, 22.862], [5.772, 3.03, 23.286], [0.193, 8.278, 21.474], [6.701, 8.238, 17.312], [6.918, 4.778, 22.862], [1.668, 1.277, 22.862], [9.357, 6.574, 19.618], [6.917, 1.278, 22.863], [0.523, 3.027, 23.29], [2.964, 3.029, 23.23], [9.605, 1.439, 17.679], [3.864, 6.489, 19.602], [8.165, 1.28, 21.278], [5.205, 6.452, 17.744], [1.318, 7.693, 18.122], [2.965, 6.529, 23.233], [9.581, 6.526, 21.762], [4.332, 3.03, 21.758], [0.41, 5.996, 16.266], [9.421, 3.062, 19.677], [7.029, 2.779, 18.96], [2.836, 4.675, 19.13], [0.193, 4.777, 21.476], [4.144, 8.308, 17.759], [9.374, 8.029, 17.535], [6.24, 4.665, 17.604], [0.192, 1.277, 21.477], [5.445, -0.558, 17.647], [4.421, -0.334, 15.901], [1.915, 2.733, 18.477], [0.525, 6.527, 23.287], [1.67, 8.276, 22.861], [9.581, 3.026, 21.763], [7.964, 6.411, 15.409], [8.214, 6.529, 23.237], [8.214, -0.473, 23.235], [2.082, 1.23, 15.385], [8.018, 8.233, 19.097], [4.332, -0.47, 21.759], [0.187, 9.465, 13.557], [5.443, 8.28, 21.472], [9.13, 4.889, 17.687], [8.165, 4.781, 21.277], [4.776, 1.4, 17.894], [10.23, 0.251, 12.193], [3.892, 0.995, 14.545], [6.666, 7.623, 15.601], [4.222, -0.472, 19.638], [4.081, 3.15, 19.702], [6.763, 6.54, 19.256], [2.418, 6.105, 13.893], [7.188, 0.816, 17.002], [2.286, 6.744, 15.808], [0.19, 7.737, 12.418], [-0.094, 6.455, 18.078], [1.03, 8.625, 15.421], [8.696, 1.335, 16.119], [1.256, 2.659, 14.696], [6.91, 0.311, 12.496], [2.267, 9.698, 13.047], [3.418, 5.358, 17.335], [9.737, 5.035, 13.722], [8.445, 6.421, 13.049], [5.184, 6.728, 15.808], [0.262, 9.572, 17.109], [0.174, 3.292, 15.963]]}, "run_times": ["melt and quench of 2 cells with the learned potential PET-MAD, 64 runs (166 atoms): 2,505 to 5,119 s each on 4 vCPUs (AMD EPYC, Intel Xeon).", "r²SCAN relaxation, 127 runs (166 atoms): 404 to 3,787 s each on 16 vCPUs (AMD EPYC, Intel Xeon).", "HSE06 single point, 4 runs (166 atoms): 652 to 1,815 s each on 16 vCPUs (AMD EPYC, Intel Xeon)."]}